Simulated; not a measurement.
{"formula": "La3O3Se", "space_group": "R-3", "property": "relaxed structure and formation energy", "method": {"name": "r²SCAN", "program": "dft", "known_error": "On oxides and halides in our tests, it missed measured formation enthalpies by 0.07 eV per atom and volumes by 1% on average. Its competing phases and elements may have used one too. Put on one zero, their energies agreed within 0.13 meV per atom in nine of ten, but about one magnetic run in fifty ended in another state."}, "notes": ["A learned potential took the relaxation's first steps, and DFT finished it. No distortion of lower symmetry was looked for, except any that an order of spins or orbitals brings, so the crystal may be unstable against one.", "The hull is built from a list of measured and predicted phases of these elements, in the same method. Most of those were relaxed by a learned potential and then loosely by DFT, which in a few left the potential's cell as it was.", "The formation energy is relative to double hcp La, O₂ molecules and trigonal Se.", "Our list of phases has no other structure of this formula, so none was compared."], "caution": "Some of these results are doubtful; see the notes after them.", "structure": {"cell": {"a": 7.055, "c": 21.387}, "sites": [["La", "18f", -0.0001, 0.331, 0.4043], ["O", "18f", 0.0001, 0.3335, 0.2915], ["Se", "6c", 0, 0, 0.1667]], "relaxed_in": "r²SCAN", "before_relaxation": {"source": "a calculated one from the Alexandria database", "space_group": "R-3", "cell": {"a": 7.065, "c": 21.424}, "sites": [["La", "18f", 0.0002, 0.3314, 0.4042], ["O", "18f", 0.0001, 0.3337, 0.2913], ["Se", "6c", 0, 0, 0.1667]]}}, "values": {"formation_energy_eV_per_atom": -3.279, "energy_above_hull_meV_per_atom": 24, "cohesive_energy_eV_per_atom": 6.54, "band_gap_eV": 0.28, "gap_is_direct": false, "least_direct_gap_eV": 0.48, "density_g_per_cm3": 5.88, "volume_Å3_per_atom": 21.95, "magnetic_order": "none", "dimensions_of_bonding": 3, "is_polar": false, "nearest_neighbours_Å": {"La–O": 2.41, "La–Se": 3.12}, "neighbours": {"La": "4 O (1 at 2.41, 2 at 2.42 and 1 at 2.45 Å) and 2 Se at 3.12 Å [distorted LaO₄Se₂ trigonal prism]", "O": "4 La (1 at 2.41, 2 at 2.42 and 1 at 2.45 Å)", "Se": "6 La at 3.12 Å"}, "shortest_distances_of_other_pairs_Å": {"La–La": 3.83}, "lowest_mixture_of_other_formulas": [{"formula": "La2O2Se", "space_group": "P-3m1", "share_of_atoms": 0.714, "formation_energy_eV_per_atom": -3.395, "structure_is_from": "the Materials Project"}, {"formula": "La2O3", "space_group": "P-3m1", "share_of_atoms": 0.238, "formation_energy_eV_per_atom": -3.683, "structure_is_from": "the Materials Project"}, {"formula": "La", "share_of_atoms": 0.048}], "energy_above_that_mixture_meV_per_atom": 24}, "notes_on_the_results": {"notes": ["With a gap as narrow as this crystal's, r²SCAN can put the wrong valley lowest, as it does in Ge.", "Through its 4 O and 2 Se, La shares edges with 8 La, and corners with 6 La (La–O/Se–La 98 to 179°).", "The relaxed crystal is itself among the listed phases, one from Alexandria.", "No moments survive from a start with parallel spins.", "The band gap is indirect, from a point near k = (0.36, 0, 1.44) to the zone-boundary point k = (0, 0, 1.5). The least direct gap lies at the zone-boundary point k = (0, 0, 1.5). Here k is in the reciprocal axes of the conventional cell.", "In r²SCAN, a gap as narrow as this crystal's is often half the real one, or less."]}, "run_times": {"relaxation_and_ground_state": ["The learned potential PET-MAD, first guess at the structure, which DFT may not use (14 atoms): 12 s on 4 vCPUs (Intel Xeon).", "r²SCAN single point, 4 runs (14 atoms): from 10 s (50 k-points, light settings) to 26 s (50 k-points, spin-polarised) on 4 vCPUs (AMD EPYC), summing to 75 s.", "r²SCAN single point (14 atoms, 200 k-points): 9 s on 16 vCPUs (AMD EPYC).", "r²SCAN relaxation (14 atoms, 4×4×4 k-mesh, 5 steps): 8 s on 16 vCPUs (AMD EPYC).", "r²SCAN single point with band energies, 2 runs (14 atoms, 81 k-points): 12 s (bands at 89 k-points) and 14 s (bands at 65 k-points) on 16 vCPUs (AMD EPYC).", "r²SCAN single point with band energies (14 atoms, 81 k-points, bands at 26 k-points): 28 s on 4 vCPUs (AMD EPYC).", "Together these used 19 vCPU-minutes."]}}